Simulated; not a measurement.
{"formula": "Bi4Si3O12", "space_group": "I-43d", "property": "relaxed structure and ground state", "method": {"name": "B3LYP", "program": "dft", "in_general": "The crystal is relaxed with density functional theory in a plane-wave PAW code, using B3LYP, a hybrid functional that was fitted to molecules, with a fifth of exact exchange, with spin. DFT starts from a learned potential's guess (PET-MAD or PET-OMat) where that lies near the starting structure, and from the starting structure too where the guess goes far. A few collinear magnetic orders are tried wherever a moment survives, and the relaxation keeps the starting symmetry unless such an order lowers it. All this is at 0 K, for perfectly ordered crystals, without zero-point energy, spin–orbit coupling, a Hubbard U or long-range dispersion forces. Here r²SCAN relaxes each crystal first and searches its magnetic orders. B3LYP then relaxes it again on a coarser k-mesh, and its energy is corrected to the usual mesh by the change that r²SCAN shows between the two. In HSE06, where we tested it, that leaves an error of about 2 meV per atom in an insulator, and up to 20 in a metal. Where both functionals give a crystal no moments and a gap of over 0.15 eV, and r²SCAN shows that the coarser mesh displaces its structure, that is corrected in the same way.", "caveats": ["Spin–orbit coupling, which is left out, may narrow this gap. In our tests on 266 insulators with bismuth, pooled over methods from PBE and r²SCAN to hybrids and G₀W₀, it took 0.45 eV off the gap in the median, and up to 1.7."]}, "structure": {"cell": {"a": 10.491}, "sites": [["Bi", "16c", 0.0891, 0.0891, 0.0891], ["Si", "12a", 0.375, 0, 0.25], ["O", "48e", 0.039, 0.1158, 0.6911]], "relaxed_in": "B3LYP", "starting_structure": "a measured one from the Crystallography Open Database", "before_relaxation": {"space_group": "I-43d", "cell": {"a": 10.287}, "sites": [["Bi", "16c", 0.0849, 0.0849, 0.0849], ["Si", "12a", 0.375, 0, 0.25], ["O", "48e", 0.0389, 0.119, 0.691]]}}, "values": {"volume_Å3_per_atom": 15.19, "density_g_per_cm3": 6.4, "formation_energy_eV_per_atom": -2.127, "band_gap_eV": 5.65, "least_direct_gap_eV": 5.75, "magnetic_order": "none"}, "measured": ["Measured at an unlisted temperature: a = 10.287 Å (Zeitschrift für Kristallographie 212, 48, 1997; COD 9011510). The relaxed volume is 6.1% larger. In the measured cell, the relaxed fractional coordinates put every atom within 0.08 Å of its measured place."], "notes_on_the_results": {"notes": ["Relaxed Bi₄Si₃O₁₂: space group I-43d, 38 atoms in the primitive cell, 15.19 Å³ per atom, 6.40 g/cm³", "Neighbours: Bi has 6 O (3 at 2.17 and 3 at 2.69 Å) [BiO₃ trigonal pyramid]. Si has 4 O at 1.63 Å [SiO₄ tetrahedron]. O has 1 Si at 1.63 Å and 2 Bi at 2.17 and 2.69 Å. The shortest Bi–Si distance is 3.57 Å and Bi–Bi 3.86 Å.", "Formation energy: −2.127 eV per atom, from rhombohedral Bi (space group R-3m), Si (space group Fd-3m) and O₂ molecules.", "Magnetism: no moments.", "r²SCAN had relaxed the crystal to 14.43 Å³ per atom.", "Band gap (B3LYP): 5.65 eV, indirect, from H to a point near k = (0.53, 0, 0). At their nearest, the two edges' k-points lie 0.28 Å⁻¹ apart. The least direct gap is 5.75 eV, at a point near k = (0.73, 0.07, 0). Spin–orbit coupling, which is left out, may narrow this gap. In our tests on 266 insulators with bismuth, pooled over methods from PBE and r²SCAN to hybrids and G₀W₀, it took 0.45 eV off the gap in the median, and up to 1.7. On this structure r²SCAN's gap is 4.47 eV, and its least direct gap is 4.57 eV. Here k is in the reciprocal axes of the conventional cell."]}, "run_times": {"this_calculation": ["The learned potential PET-MAD, first guess at the structure, which DFT may not use (38 atoms): 10 s on 4 vCPUs (AMD EPYC).", "r²SCAN single point, 3 runs (38 atoms): from 22 s (2×2×2 k-mesh) to 58 s (4×4×4 k-mesh) on 4 vCPUs (Intel Xeon), summing to 2.3 min.", "r²SCAN single point (38 atoms, 5×5×5 k-mesh): 25 s on 16 vCPUs (Intel Xeon).", "r²SCAN relaxation (38 atoms, 3×3×3 k-mesh, 6 steps): 14 s on 16 vCPUs (AMD EPYC).", "B3LYP relaxation (38 atoms, 2×2×2 k-mesh, 6 steps): 34 s on 16 vCPUs (AMD EPYC).", "r²SCAN single point with band energies, 4 runs (38 atoms, 3×3×3 k-mesh): from 13 s to 33 s (both of those: bands at 23 k-points) on 16 vCPUs, summing to 99 s.", "B3LYP single point with band energies (38 atoms, 2×2×2 k-mesh, bands at 2 k-points): 98 s on 16 vCPUs (Intel Xeon).", "Together these used 82 vCPU-minutes."]}}